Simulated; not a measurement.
{"formula": "Sr8P5Cl", "space_group": "I-4", "property": "electric field gradients and quadrupole couplings", "method": {"name": "r²SCAN+rVV10", "program": "dft", "known_error": "In our tests on 74 crystals, 83 quadrupole couplings of various elements lay typically 10% from the measured ones, and within 25% four times in five, though small ones can be far off."}, "notes": ["The gradients are for atoms at rest. Vzz is the tensor's principal value of largest size. A coupling is the size of eQVzz/h, for the isotope's tabulated quadrupole moment Q (Stone, IAEA, INDC(NDS)-0833, 2021). A site's number counts its element's sites in the structure's order.", "The remaining notes are on the crystal's structure and ground state.", "The gap in r²SCAN+rVV10 is typically 20 to 30% too narrow, by our tests."], "values": {"sites": {"Sr1": {"Vzz_1e21_V_per_m2": 5.15, "asymmetry": 0.21, "isotope": "87Sr", "quadrupole_coupling_size_MHz": 38.0, "highest_NQR_line_MHz": 6.3}, "Sr2": {"Vzz_1e21_V_per_m2": 7.48, "asymmetry": 0.55, "isotope": "87Sr", "quadrupole_coupling_size_MHz": 55.1, "highest_NQR_line_MHz": 8.96}, "P1": {"Vzz_1e21_V_per_m2": 2.59, "asymmetry": 0.0}, "P2": {"Vzz_1e21_V_per_m2": 2.3, "asymmetry": 0.72}, "Cl": {"Vzz_1e21_V_per_m2": 0.33, "asymmetry": 0.0, "Vzz_axis": "along c", "isotope": "35Cl", "quadrupole_coupling_size_MHz": 0.661, "highest_NQR_line_MHz": 0.331}}}, "structure": {"cell": {"a": 9.237, "c": 9.225}, "sites": [["Sr", "8g", 0.0693, 0.3103, 0.931], ["Sr", "8g", 0.0715, 0.173, 0.3075], ["P", "2a", 0, 0, 0], ["P", "8g", 0.1326, 0.2479, 0.6202], ["Cl", "2c", 0, 0.5, 0.25]], "relaxed_in": "r²SCAN+rVV10", "starting_structure": "a calculated one from the Alexandria database"}, "ground_state": {"method": "r²SCAN+rVV10", "program": "dft", "energy_above_hull_meV_per_atom": 0, "magnetic_order": "none"}, "notes_on_the_results": {"notes": ["By Löwdin's projections, Cl's p orbital along the axis of Vzz holds 1.81 electrons, and the two across it 1.80 each on average. These counts move charge from anions to cations, so they compare only between sites with like neighbours, and to about 0.03 electron. In our tests an imbalance of under 0.2 electron followed the gradient poorly."]}, "run_times": {"this_property": ["r²SCAN+rVV10 single point with electric field gradients (14 atoms, 96 k-points): 33 s on 4 vCPUs (Intel Xeon).", "r²SCAN+rVV10 single point (14 atoms, 96 k-points): 47 s on 4 vCPUs (Intel Xeon).", "Together these used 5.3 vCPU-minutes."]}}